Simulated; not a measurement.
{"formula": "La2CoCuAg", "space_group": "P2_1/m", "property": "Bader charges", "method": {"name": "r²SCAN, with Bader's analysis of the density", "program": "our DFT code", "known_error": "In our tests on over 100 crystals, our DFT code's and VASP's mean charges of an element differed by 0.01 e in the median, and by about 0.3 e at most, in perchlorates, where our DFT code's match a calculation with all the electrons."}, "notes": ["Sites are numbered by element in the order of the structure's list, and are given only where an element's atoms differ by 0.05 e or more.", "A Bader charge is not an oxidation state: in a salt it's usually smaller, and in an alloy it also counts how the atoms share the space.", "Our own script averages the atoms' charges, and gives any maximum of the density on a bond between two like atoms of a non-metal or metalloid to those atoms.", "Electrons between the atoms, as in an electride, count as an atom's unless the density has a maximum there.", "The remaining notes are on the crystal's structure and ground state.", "r²SCAN puts the magnetic metals Cr, Fe and Co too low in energy beside many of their compounds, so one that has been made can seem unstable, most of all where that element is among its competing phases.", "r²SCAN can give a metal moments that are too large, or that the real one lacks, and can choose the wrong order."], "caution": "The crystal's structure or ground state is in some doubt; see the notes after the results.", "values": {"mean_charges_e": {"La": 1.2, "Co": -0.87, "Cu": -0.63, "Ag": -0.9}, "charges_of_unlike_sites_e": {"La1": 1.16, "La2": 1.24}, "mean_basin_volumes_Å3": {"La": 26.6, "Co": 19.4, "Cu": 18.5, "Ag": 27.3}}, "structure": {"cell": {"a": 7.932, "b": 4.077, "c": 7.541, "beta": 103.8}, "sites": [["La", "2e", 0.1537, 0.25, 0.3536], ["La", "2e", 0.2845, 0.25, 0.897], ["Co", "2e", 0.9403, 0.25, 0.9529], ["Cu", "2e", 0.6252, 0.25, 0.7723], ["Ag", "2e", 0.57, 0.25, 0.3848]], "relaxed_in": "r²SCAN", "starting_structure": "a calculated one from the Alexandria database"}, "ground_state": {"method": "r²SCAN", "program": "our DFT code", "energy_above_hull_meV_per_atom": 52, "magnetic_order": "antiferromagnetic", "kind_of_order_is_decided_in_this_method": false}, "notes_on_the_results": {"notes": ["The remaining notes are on the crystal's structure and ground state.", "The crystal's relaxation moved far from the starting structure.", "The magnetic order is undecided, since the lowest states are too close to rank with confidence."]}, "run_times": {"this_property": ["Our DFT code, r²SCAN single point with Bader charges (20 atoms, 192 k-points, spin-polarised): 2.9 min on 16 vCPUs (AMD EPYC)."]}}